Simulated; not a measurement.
{"formula": "Ba2SrZn2", "space_group": "Cmmm", "property": "electric field gradients and quadrupole couplings", "method": {"name": "r²SCAN", "program": "dft", "known_error": "In our tests on 74 crystals, 83 quadrupole couplings of various elements lay typically 10% from the measured ones, and within 25% four times in five, though small ones can be far off."}, "notes": ["The gradients are for atoms at rest. Vzz is the tensor's principal value of largest size. A coupling is the size of eQVzz/h, for the isotope's tabulated quadrupole moment Q (Stone, IAEA, INDC(NDS)-0833, 2021)."], "caution": "Some of these results are doubtful; see the notes after them.", "structure": {"cell": {"a": 4.535, "b": 20.758, "c": 4.435}, "sites": [["Ba", "4i", 0, 0.15, 0], ["Sr", "2c", 0.5, 0, 0.5], ["Zn", "4j", 0, 0.2797, 0.5]], "relaxed_in": "r²SCAN", "starting_structure": "a calculated one from the Alexandria database"}, "values": {"sites": {"Ba": {"Vzz_1e21_V_per_m2": 1.61, "asymmetry": 0.23, "isotope": "137Ba", "quadrupole_coupling_size_MHz": 9.18, "highest_NQR_line_MHz": 4.63}, "Sr": {"Vzz_1e21_V_per_m2": -1.42, "asymmetry": 0.07, "isotope": "87Sr", "quadrupole_coupling_size_MHz": 10.5, "highest_NQR_line_MHz": 1.75}, "Zn": {"Vzz_1e21_V_per_m2": 5.55, "asymmetry": 0.39, "Vzz_axis": "along c", "isotope": "67Zn", "quadrupole_coupling_size_MHz": 16.4, "highest_NQR_line_MHz": 4.78}}}, "ground_state": {"method": "r²SCAN", "program": "dft", "energy_above_hull_meV_per_atom": 54, "magnetic_order": "none"}, "notes_on_the_results": {"notes": ["At Ba and Sr, a coarser mesh of k-points may change the gradient by up to a quarter, or by 0.04 × 10²¹ V/m² where it is small.", "The remaining notes are on the crystal's structure and ground state.", "The crystal's relaxation moved far from the starting structure."]}, "run_times": {"this_property": ["r²SCAN single point with electric field gradients (5 atoms, 2,016 k-points): 11 s on 16 vCPUs (AMD EPYC).", "r²SCAN single point with electric field gradients (5 atoms, 896 k-points): 40 s on 4 vCPUs (Intel Xeon).", "Together these used 5.6 vCPU-minutes."]}}